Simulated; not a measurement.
{"formula": "Ca4BiS2", "space_group": "Cmcm", "property": "refractive index and optical absorption", "method": {"name": "r²SCAN+rVV10 by independent particles, moved to HSE06's gap, without excitons, local fields, phonons or spin–orbit coupling", "program": "dft", "known_error": "We have no test on magnets, and in our tests on 54 other crystals with direct gaps over 1.2 eV, it missed the refractive index measured below the gap by 3% on average."}, "notes": ["In a magnet one shift for all transitions is crude, and those within an ion's own shell, which colour many such crystals, are missing. If p, d or f levels of Bi form a band edge, spin–orbit coupling mixes them, which can brighten a weak or forbidden transition, though not one that parity forbids, and can shrink the spread between polarisations.", "Spin–orbit coupling, which is left out, narrows the band gap by an estimated 0.09 eV, and may move the onsets by as much.", "The onsets share the error of HSE06's gap. We have no test on such magnets, and in our tests on 44 magnetic insulators of 3d metals HSE06 missed the measured gap by 0.7 eV on average.", "The remaining notes are on the crystal's structure and ground state.", "Without spin–orbit coupling, the gap in r²SCAN+rVV10 of a compound of Pb, Bi or Po can be far wider than the real one, as it is in PbTe and Bi₂Te₃.", "r²SCAN+rVV10 can choose the wrong magnetic order, or give one to a crystal that really has none."], "caution": "Some of these results are doubtful; see the notes after them.", "structure": {"cell": {"a": 4.236, "b": 13.326, "c": 13.654}, "sites": [["Ca", "4a", 0, 0, 0], ["Ca", "4c", 0, 0.4337, 0.25], ["Ca", "8f", 0, 0.2661, 0.6199], ["Bi", "4c", 0, 0.1096, 0.25], ["S", "8f", 0, 0.367, 0.0554]], "relaxed_in": "r²SCAN+rVV10", "starting_structure": "a calculated one from the Alexandria database"}, "values": {"refractive_index_at_long_wavelengths": 2.92, "electronic_permittivity": 8.52, "refractive_index_at_589_nm": 2.57, "refractive_index_at_589_nm_by_polarisation": {"along a": 2.69, "along b": 2.37, "along c": 2.64}, "birefringence_at_long_wavelengths": 0.225, "birefringence_at_589_nm": 0.325, "abbe_number": null, "onset_of_direct_absorption_at_1_per_μm_eV": 0.89, "onset_above_band_gap_eV": 0.23, "onset_of_direct_absorption_at_10_per_μm_eV": 1.18, "direct_absorption_at_589_nm_per_μm": 9.1, "efficiency_of_an_ideal_solar_cell_0.5_μm_thick_by_direct_absorption_percent": 18.0}, "ground_state": {"method": "r²SCAN+rVV10", "program": "dft", "energy_above_hull_meV_per_atom": 78, "magnetic_order": "antiferromagnetic"}, "notes_on_the_results": {"notes": ["Every transition is moved up by 0.27 eV, which makes the least direct gap 0.88 eV, as in HSE06. The band gap in HSE06 is 0.66 eV, and without phonons nothing is absorbed between the two.", "The transition across r²SCAN+rVV10's least direct gap is weak: its Kane energy 2|p|²/m is 0.60 eV, as a mean over polarisations (1.8 along a, 0.00 along b and 0.00 along c). That is summed over the 3 transitions within about 0.03 eV of the lowest. The first transition at that point whose mean Kane energy is 1 eV or more lies 1.37 eV higher.", "Some polarisation reaches 1 per μm at 0.88 eV, and at 1.11 eV all of them do, a spread of 0.23 eV. By axis, it is first reached at 0.88 eV along a, 1.02 eV along b and 1.11 eV along c.", "Up to 8 eV, the mean ε₂, smoothed by 0.1 eV, has peaks of 6.0 at 1.4 eV, 7.6 at 3.6 eV and 8.1 at 4.4 eV.", "Light of 589 nm lies above the direct gap, so the index there is the real part of a complex one, which we haven't tested and which can change fast with the wavelength. The mean index rises by 0.4164 from 656 to 486 nm, for an Abbe number of 3.8, which doesn't count, since the crystal absorbs at or near those wavelengths.", "Sunlight (AM1.5G) offers 61.1 mA/cm² above the band gap of 0.66 eV, of which a film 500 nm thick on a mirror, with no reflection at its front, absorbs 51.1 by direct transitions. With only the radiative loss of a perfect absorber with that gap, a film's efficiency would be 18.0%.", "The remaining notes are on the crystal's structure and ground state.", "The ground state's band edges weren't searched for again with spin–orbit coupling, so its gap with that may be too wide."]}, "run_times": {"this_property": ["HSE06 single point with band energies (28 atoms, 12 k-points, bands at 6 k-points, spin-polarised): 91 s on 32 vCPUs (Intel Xeon).", "r²SCAN+rVV10 single point with independent-particle optics (28 atoms, 120 k-points, 351 bands, k·p interpolation between the k-points, spin-polarised): 5.2 min on 16 vCPUs (AMD EPYC).", "r²SCAN+rVV10 single point with independent-particle optics (28 atoms, 120 k-points, 1 k-point for the optics, 123 empty bands, spin-polarised): 1.7 min on 16 vCPUs (AMD EPYC).", "Together these used 2.6 vCPU-hours."]}}